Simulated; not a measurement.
{"formula": "KTb(SeO4)2", "space_group": "P-3", "property": "band gap", "method": {"name": "HSE06, without phonons or spin–orbit coupling", "program": "our DFT code"}, "notes": ["HSE06's band edges were sought on its k-mesh, at points where the ground state's bands lie at or near their edges, and where its own levels pointed to a narrower gap. So a place that symmetry doesn't fix is usually taken from those bands, and is only rough.", "Real 4f levels can lie within the gap, and absorb light below it.", "Coordinates of k are in the reciprocal axes of the conventional cell.", "The remaining notes are on the crystal's structure and ground state.", "Tb is calculated as trivalent, with its 4f electrons held in the core, so their moment and levels are left out. Its PAW file is pslibrary's, regenerated with an added f projector that was set by agreement with VASP."], "values": {"band_gap_eV": 6.05, "gap_type": "indirect, but nearly direct", "valence_top_at": "near k = (0.33, 0.33, 0.11)", "conduction_bottom_at": "Γ", "least_direct_gap_eV": 6.08, "least_direct_gap_at": "Γ"}, "structure": {"cell": {"a": 5.484, "c": 7.834}, "sites": [["K", "1a", 0, 0, 0], ["Tb", "1b", 0, 0, 0.5], ["Se", "2d", "1/3", "2/3", 0.2434], ["O", "2d", "1/3", "2/3", 0.0378], ["O", "6g", 0.0973, 0.3555, 0.3189]], "relaxed_in": "r²SCAN", "starting_structure": "a calculated one from the Alexandria database"}, "ground_state": {"method": "r²SCAN", "program": "our DFT code", "energy_above_hull_meV_per_atom": 0, "band_gap_eV": 4.78, "magnetic_order_without_4f_moments": "none"}, "notes_on_the_results": {"notes": ["The remaining notes are on the crystal's structure and ground state.", "Tb's filled 4f level can really lie above the anions' bands, and narrow the gap greatly. Tb₂O₃'s measured optical gap is 3.8 eV (quoted by Gillen et al., arXiv:1208.0503), while in our test HSE06 gave 5.1 with Tb's 4f shell frozen."], "on_the_method": {"known_error": "In our tests on 19 crystals other than halides to which it gave over 6 eV, HSE06 missed the measured gap, mostly an edge of absorption, by 0.65 eV on average, and was usually too narrow."}}, "run_times": {"this_property": ["Our DFT code, HSE06 single point with band energies (12 atoms, 24 k-points, bands at 1 k-point): 30 s on 16 vCPUs (Intel Xeon)."]}}